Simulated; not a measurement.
{"formula": "Hf2PdCu3Al2", "space_group": "P3m1", "property": "optical response and colour of a metal", "method": {"name": "r²SCAN", "program": "dft", "known_error": "In our tests on 21 metals, its reflectance near 633 nm missed the measured one by 4 percentage points in the median, but by 19 to 28 in copper, TiN and AuAl₂, and in an earlier test by 38 in VN."}, "notes": ["The spectrum is that of independent particles, without local fields or spin–orbit coupling. The free electrons' damping isn't calculated, but taken as 0.1 eV. The transitions between bands are smeared by 0.1 eV, and their lifetimes, which would smooth peaks and dips, are left out.", "A reflectance is a flat surface's at normal incidence, and the colour is that of its mirror reflection in daylight. They and ε are means over polarisations. The film is free-standing and has that mean ε, and the sunlight is AM1.5G. The sphere is far smaller than the wavelength, and a value for a range is a mean over photon energy.", "r²SCAN puts the filled d bands of Cu too high, so any transitions from them begin too low, in a true metal by some tenths of an eV.", "The lowest plasmon is taken as the first energy at which ε₁ rises through zero with an ε₂ under 2, or under 5 if that zero is sharp. The strongest peak of energy loss can lie far higher. Over 8 eV ε₁ often grazes zero, so the plasmon can be many eV wide, and another zero could have counted. Its energy hasn't been tested against measurement."], "values": {"unscreened_plasma_energy_of_free_electrons_eV": 3.39, "least_unscreened_plasma_energy_over_polarisations_eV": 2.12, "polarisation_of_plasmon_and_onset": "across c", "lowest_plasmon_eV": 14.54, "interband_onset_eV": null, "reflectance_percent": {"450 nm": 47, "550 nm": 47, "633 nm": 48, "650 nm": 48}, "permittivity_at_633_nm": {"ε1": 6.5, "ε2": 19}, "interband_ε2": {"0.5 eV": 34, "0.75 eV": 43, "1 eV": 26, "1.25 eV": 21, "1.5 eV": 20, "2 eV": 18, "3 eV": 15, "5 eV": 9.9}, "colour_CIELAB": {"L*": 74, "a*": 1, "b*": 1, "C*": 1}, "sunlight_absorbed_by_an_opaque_piece_percent": 49, "daylight_through_a_10_nm_film_percent": 26, "width_of_hyperbolic_range_eV": 0.05, "absorption_of_a_small_sphere_in_water_um2_per_um3": {"400 to 700 nm": 13, "700 to 1350 nm": 6.3}, "mean_interband_ε2_from_800_to_2500_nm": 29}, "structure": {"cell": {"a": 4.215, "c": 8.049}, "sites": [["Hf", "1a", 0, 0, 0], ["Hf", "1b", "1/3", "2/3", 0.4936], ["Pd", "1a", 0, 0, 0.6604], ["Cu", "1a", 0, 0, 0.3294], ["Cu", "1b", "1/3", "2/3", 0.1573], ["Cu", "1b", "1/3", "2/3", 0.8366], ["Al", "1c", "2/3", "1/3", 0.2321], ["Al", "1c", "2/3", "1/3", 0.7635]], "relaxed_in": "r²SCAN", "starting_structure": "a calculated one from the Open Quantum Materials Database"}, "ground_state": {"method": "r²SCAN", "program": "dft", "energy_above_hull_meV_per_atom": 27, "magnetic_order": "none"}, "notes_on_the_results": {"notes": ["The free electrons' plasma energy is 3.39 eV (3.9 across c and 2.1 along c). The plasmon is given for light polarised across c, where the crystal conducts best. That polarisation's ε₁ first rises through zero at 1.10 eV, but with an ε₂ of 20 that is too damped to count as a plasmon. The lowest zero that is sharp, or has little loss, is the plasmon at 14.54 eV.", "Up to 8 eV, the mean ε₂ of the transitions between bands has a local peak of 44 at 0.7 eV. For light polarised across c, the ε₂ of the transitions between bands is already over 1 at 0.3 eV, the lowest energy that is looked at, so no onset is given. A clear window, in which it stays under 1 just above the plasmon, is looked for only where the plasmon lies under 5 eV.", "At 633 nm, depending on the polarisation, it reflects 48% across c and 50% along c, a contrast of 2 points.", "The absorption of a small sphere of it in water has no strong, clear peak between 0.5 and 5 eV, but rises to 52 μm² per μm³ by 5 eV. The sphere's plasmon needs ε₁ near −3.5 and a small ε₂.", "From 0.33 eV to 0.38 eV the crystal is hyperbolic: ε₁ is negative for one polarisation and positive for another, and in both larger in size than ε₂. The loss matters least at 0.35 eV, where ε is −66 + 53i across c and 34 + 28i along c. Its lower end is set by the positive ε₁, and just beyond it ε is 26 + 28i along c. Its upper end is set by the negative ε₁, and just beyond it ε is −46 + 48i across c."]}, "run_times": {"this_property": ["r²SCAN single point with independent-particle optics (8 atoms, 576 k-points, 121 bands, k·p interpolation between the k-points): 1.7 min on 4 vCPUs (AMD EPYC)."]}}